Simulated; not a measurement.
{"formula": "Sr3Ga3TaSi2O14", "space_group": "P321", "property": "the electronic and static permittivities, Born charges and optical vibrations at Γ", "method": {"name": "the dielectric response, starting from the crystal as relaxed in BLYP", "program": "our DFT code", "run_in": "BLYP", "as_run": ["Our DFT code calculated the response to a field and the vibrations at Γ by perturbation theory in BLYP, for the relaxed crystal."], "by_quantity": ["birefringence: BLYP, of the electrons alone, at long wavelengths; in size", "refractive index: BLYP, of the electrons alone, at long wavelengths"], "in_general": "Perturbation theory gives the electronic permittivity and, except in most magnets, the Born charges. Where it can't take the ground state's functional, another stands in. Harmonic vibrations give the ions' part. Against measurements, r²SCAN's electronic permittivity was typically 5% off (HSE06's 2%), at worst 31% high or 66% low, and the top frequency 3%. Across 120 crystals, r²SCAN's static permittivity was typically 4% off below 20, and 21% above. Our DFT code gives the electrons' response and force constants. A repeat uses VASP. Our own scripts take slopes where runs give only forces or Berry phases, impose symmetry and sum rules, find the modes, and apply Gonze and Lee's formulas."}, "notes": ["Our DFT code calculated the response to a field and the vibrations at Γ by perturbation theory in BLYP, for the relaxed crystal."], "structure": {"cell": {"a": 8.503, "c": 5.165}, "sites": [["Sr", "3e", 0.4241, 0, 0], ["Ga", "3f", 0.7412, 0, 0.5], ["Ta", "1a", 0, 0, 0], ["Si", "2d", "1/3", "2/3", 0.5346], ["O", "2d", "1/3", "2/3", 0.2228], ["O", "6g", 0.0994, 0.221, 0.229], ["O", "6g", 0.1651, 0.6862, 0.6677]], "relaxed_in": "BLYP", "starting_structure": "a measured one from the Crystallography Open Database"}, "values": {"electronic_permittivity": 3.37, "static_permittivity": 15.0, "refractive_index": 1.836, "birefringence": 0.068, "lowest_optical_vibration_at_Γ_in_cm⁻¹": 50, "highest_vibration_at_Γ_without_the_longitudinal_shift_in_cm⁻¹": 949, "highest_vibration_at_Γ_with_the_longitudinal_shift_in_cm⁻¹": 982}, "notes_on_the_results": {"notes": ["Electronic permittivity ε∞, with the ions held: 3.29 in the plane of a and b and 3.54 along c, with a mean of 3.37. Well below the gap and above the vibrations, the mean gives a refractive index of 1.836, and the birefringence is 0.068, with the higher index for a field along c.", "Born charges in e, as means over directions, with their range over an element's sites: Sr +2.53, Ga +3.00, Ta +6.01, Si +3.13, O −2.22 to −1.82.", "Static permittivity, with the ions free and the cell held: 13.5 in the plane of a and b and 18.0 along c, with a mean of 15.0. Of the 11.6 that the ions add to the mean, 2.10 comes from the vibration at 50 cm⁻¹ (kinetic energy 71% O and 22% Sr), 1.54 from that at 167 cm⁻¹ (50% O, 22% Sr and 19% Ga) and 1.27 from that at 79 cm⁻¹ (84% Sr). The polar vibrations' mean frequency, weighted by what each adds and taken over inverse squares, is 94 cm⁻¹.", "Optical vibrations at Γ, without the longitudinal shift, run from 50 to 949 cm⁻¹, and number 66. The lowest one's kinetic energy is 71% O and 22% Sr, and the highest one's 56% O and 44% Si. With the field that a long polar wave brings, the highest frequency in any direction is 982 cm⁻¹."]}, "run_times": {"this_calculation": ["Our DFT code, BLYP DFPT Γ-point phonons, permittivity and Born charges with their ground state (23 atoms, 36 k-points, 36-point k-mesh for the density and further k-points of its own for the field's response): 48 s on 16 vCPUs (AMD EPYC)."]}}